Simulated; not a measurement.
{"formula": "GdIn3", "space_group": "Pm-3m", "property": "plasma frequency and Fermi velocity", "method": {"name": "r²SCAN", "program": "The DFT code and BoltzTraP2 26.3.1", "known_error": "In our tests on 28 metals, its plasma frequencies missed the measured ones by 13% in the median and were mostly too high, most of all in the magnets Fe and FeSn, at 1.7 and 2.6 times the measured."}, "notes": ["BoltzTraP2 interpolated the bands from 4500 irreducible k-points. The sums over the Fermi surface are at 300 K, without spin–orbit coupling. The plasma frequency is Drude's, unscreened. All electrons are taken to have one mean free path λ, which isn't calculated. Correlations that make electrons heavier are left out.", "These are the figures of the magnetic order that is given, and can change much with that order.", "The remaining notes are on the crystal's structure and ground state.", "r²SCAN can choose the wrong magnetic order in a metal."], "values": {"plasma_frequency_eV": 5.49, "rms_fermi_velocity_1e5_m_per_s": 7.83, "resistivity_times_mean_free_path_1e-16_ohm_m2": 13.7}, "structure": {"cell": {"a": 4.632}, "sites": [["Gd", "1a", 0, 0, 0], ["In", "3c", 0, 0.5, 0.5]], "relaxed_in": "r²SCAN", "starting_structure": "a calculated one from the Materials Project"}, "ground_state": {"method": "r²SCAN", "program": "dft", "energy_above_hull_meV_per_atom": 0, "magnetic_order": "antiferromagnetic"}, "run_times": {"this_property": ["r²SCAN single point with band energies, 16 runs (8 atoms, 432 k-points, spin-polarised): from 10 s (bands at 48 k-points) to 51 s (bands at 675 k-points) on 16 vCPUs (AMD EPYC), summing to 7.4 min.", "BoltzTraP2, band interpolation and Boltzmann transport, 5 runs (8 atoms, 10 bands): from 10 s (48 irreducible k-points) to 33 s (1,680 irreducible k-points) on 4 vCPUs (Intel Xeon), summing to 95 s.", "BoltzTraP2, band interpolation and Boltzmann transport (8 atoms, 10 bands, 4,500 irreducible k-points): 1.7 min on 32 vCPUs (Intel Xeon).", "Together these used 3.0 vCPU-hours."]}}